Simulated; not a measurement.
{"formula": "CsTlInCl3", "space_group": "C2/m", "property": "refractive index and optical absorption", "method": {"name": "r²SCAN+rVV10 by independent particles, moved to HSE06's gap, without excitons, local fields, phonons or spin–orbit coupling", "program": "dft", "known_error": "In our tests on 54 crystals with direct gaps over 1.2 eV, it missed the refractive index measured below the gap by 3% on average, while Abbe numbers were about a quarter too high, and absorption near the edge was often only half the measured."}, "notes": ["If p, d or f levels of Tl form a band edge, spin–orbit coupling mixes them, which can brighten a weak or forbidden transition, though not one that parity forbids, and can shrink the spread between polarisations.", "The onsets share the error of HSE06's gap. In our tests on 150 semiconductors to which it gave 1 to 4 eV, HSE06 missed the measured gap by 0.3 eV on average, and was up to about 1 eV too narrow in ionic ones.", "In our tests on five halides of Tl or Pb, HSE06's gap with the coupling was 0.4 to 1.0 eV narrower than the measured one.", "Coordinates of k are in the reciprocal axes of the conventional cell.", "The remaining notes are on the crystal's structure and ground state.", "Without spin–orbit coupling, the gap in r²SCAN+rVV10 of a halide of Tl or Pb is typically about 10% too narrow."], "caution": "Some of these results are doubtful; see the notes after them.", "values": {"refractive_index_at_long_wavelengths": 2.07, "electronic_permittivity": 4.29, "refractive_index_at_589_nm": 2.24, "refractive_index_at_589_nm_by_polarisation": {"along b": 2.16, "perpendicular to the ab plane": 2.25, "along a": 2.32}, "birefringence_at_long_wavelengths": 0.084, "birefringence_at_589_nm": 0.151, "abbe_number": null, "onset_of_direct_absorption_at_1_per_μm_eV": 2.38, "onset_above_band_gap_eV": 0.26, "onset_of_direct_absorption_at_10_per_μm_eV": 2.95, "direct_absorption_at_589_nm_per_μm": 0, "efficiency_of_an_ideal_solar_cell_0.5_μm_thick_by_direct_absorption_percent": 12.1}, "structure": {"cell": {"a": 19.189, "b": 4.322, "c": 10.32, "beta": 110.13}, "sites": [["Cs", "4i", 0.1597, 0, 0.0726], ["Tl", "4i", 0.1509, 0, 0.537], ["In", "4i", 0.4939, 0, 0.6617], ["Cl", "4i", 0.0088, 0, 0.1742], ["Cl", "4i", 0.3121, 0, 0.6543], ["Cl", "4i", 0.3522, 0, 0.2105]], "relaxed_in": "r²SCAN+rVV10", "starting_structure": "a calculated one from the Alexandria database"}, "ground_state": {"method": "r²SCAN+rVV10", "program": "dft", "energy_above_hull_meV_per_atom": 82, "magnetic_order": "none"}, "notes_on_the_results": {"notes": ["Every transition is moved up by 0.37 eV, which makes the least direct gap 2.38 eV, as in HSE06. The band gap in HSE06 is 2.12 eV, and without phonons nothing is absorbed between the two.", "The transition across r²SCAN+rVV10's least direct gap, at a point near k = (0, 0.49, 0), is weak: its Kane energy 2|p|²/m is 0.33 eV, as a mean over polarisations. The first transition at that point whose mean Kane energy is 1 eV or more lies 1.61 eV higher.", "Some polarisation reaches 1 per μm at 2.38 eV, and at 2.66 eV all of them do, a spread of 0.28 eV. The first polarisation lies along a and the last along b, 90° apart.", "Up to 9 eV, the mean ε₂, smoothed by 0.1 eV, has 5 peaks, of which the lowest in energy and the most prominent are 2.8 at 3.6 eV, 4.4 at 4.1 eV, 4.9 at 4.6 eV and 4.4 at 6.1 eV.", "The mean index rises by 0.1869 from 656 to 486 nm, for an Abbe number of 6.7, which doesn't count, since the crystal absorbs at or near those wavelengths.", "Sunlight (AM1.5G) offers 12.1 mA/cm² above the band gap of 2.12 eV, of which a film 500 nm thick on a mirror, with no reflection at its front, absorbs 7.3 by direct transitions. With only the radiative loss of a perfect absorber with that gap, a film's efficiency would be 12.1%.", "Spin–orbit coupling, which is left out, narrows the least direct gap by 0.07 eV, and may move the onsets by as much."]}, "run_times": {"this_property": ["HSE06 single point with band energies (12 atoms, 36 k-points, bands at 7 k-points): 20 s on 16 vCPUs (AMD EPYC).", "r²SCAN+rVV10 single point with independent-particle optics (12 atoms, 60 k-points, 126 bands, k·p interpolation between the k-points): 62 s on 4 vCPUs (Intel Xeon).", "r²SCAN+rVV10 single point with independent-particle optics (12 atoms, 60 k-points, 1 k-point for the optics, 25 empty bands): 40 s on 4 vCPUs (Intel Xeon).", "Together these used 12 vCPU-minutes."]}}